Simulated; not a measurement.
{"formula": "TiGeSi", "space_group": "Fdd2", "property": "relaxed structure and formation energy", "method": {"name": "r²SCAN", "program": "dft", "known_error": "On alloys and other crystals with few anions or none in our tests, it missed measured formation enthalpies by 0.05 eV per atom and volumes by 1.5% on average. Its competing phases and elements may have used one too. Put on one zero, their energies agreed within 0.13 meV per atom in nine of ten, but about one magnetic run in fifty ended in another state."}, "notes": ["A learned potential took the relaxation's first steps, and DFT finished it. No distortion of lower symmetry was looked for, except any that an order of spins or orbitals brings, so the crystal may be unstable against one.", "The hull is built from a list of measured and predicted phases of these elements, in the same method. Most of those were relaxed by a learned potential and then loosely by DFT, which in a few left the potential's cell as it was.", "In our tests the cohesive energies of 22 transition metals missed by 0.4 eV per atom on average, and a compound carries its elements' errors in proportion.", "The states at the Fermi level are averaged over about 0.1 eV.", "The formation energy is relative to ω-Ti (lower in r²SCAN than its usual form), diamond Ge and diamond Si."], "values": {"formation_energy_eV_per_atom": -0.433, "energy_above_hull_meV_per_atom": 97, "cohesive_energy_eV_per_atom": 4.84, "band_gap_eV": 0.0, "states_at_fermi_level_per_eV_per_atom": 0.36, "unenhanced_sommerfeld_coefficient_mJ_per_K2_per_mol_of_atoms": 0.85, "density_g_per_cm3": 5.53, "volume_Å3_per_atom": 14.89, "magnetic_order": "none", "dimensions_of_bonding": 3, "is_polar": true, "nearest_neighbours_Å": {"Ge–Si": 2.57, "Ti–Si": 2.58}, "neighbours": {"Ti": "5 Si (2 at 2.58, 1 at 2.81 and 2 at 2.83 Å), 5 Ge (2 at 2.59, 2 at 2.81 and 1 at 2.84 Å) and 4 Ti at 3.26 Å", "Ge": "5 Si (2 at 2.57, 1 at 2.78 and 2 at 2.84 Å) and 5 Ti (2 at 2.59, 2 at 2.81 and 1 at 2.84 Å)", "Si": "5 Ge (2 at 2.57, 1 at 2.78 and 2 at 2.84 Å) and 5 Ti (2 at 2.58, 1 at 2.81 and 2 at 2.83 Å)"}, "shortest_distances_of_other_pairs_Å": {"Ge–Ge": 3.26, "Si–Si": 3.26}, "lowest_mixture_of_other_formulas": [{"formula": "TiSi", "space_group": "Pnma", "share_of_atoms": 0.667, "formation_energy_eV_per_atom": -0.796, "structure_is_from": "the Materials Project"}, {"formula": "Ge", "share_of_atoms": 0.333}], "energy_above_that_mixture_meV_per_atom": 97}, "structure": {"cell": {"a": 4.905, "b": 8.64, "c": 8.43}, "sites": [["Ti", "8a", 0, 0, 0], ["Ge", "8a", 0, 0, 0.337], ["Si", "8a", 0, 0, 0.6669]], "relaxed_in": "r²SCAN", "before_relaxation": {"source": "a calculated one from the Alexandria database", "space_group": "Fdd2", "cell": {"a": 4.918, "b": 8.721, "c": 8.455}, "sites": [["Ti", "8a", 0, 0, 0], ["Ge", "8a", 0, 0, 0.3368], ["Si", "8a", 0, 0, 0.6676]]}}, "notes_on_the_results": {"notes": ["Another structure of this formula, one from Alexandria in space group Cmcm, lies 42 meV per atom below the crystal. That structure has a formation energy of −0.475 eV per atom and 15.2 Å³ per atom, and is listed with 6 atoms in its primitive cell. On its own mesh of k-points, that structure's gap is zero in r²SCAN.", "No lower state came from starting with parallel spins."]}, "run_times": {"relaxation_and_ground_state": ["The learned potential PET-MAD, first guess at the structure, which DFT may not use (6 atoms): 11 s on 4 vCPUs (Intel Xeon).", "r²SCAN single point, 5 runs (6 atoms): from 9 s (7×7×7 k-mesh, light settings) to 22 s (10×10×10 k-mesh) on 4 vCPUs (AMD EPYC), summing to 70 s.", "r²SCAN relaxation (6 atoms, 432 k-points, 5 steps): 19 s on 4 vCPUs (AMD EPYC).", "r²SCAN relaxation (6 atoms, 10×10×10 k-mesh, 5 steps): 13 s on 16 vCPUs (AMD EPYC).", "r²SCAN single point with band energies (6 atoms, 8×8×8 k-mesh, bands at 365 k-points): 10 s on 16 vCPUs (AMD EPYC).", "Together these used 13 vCPU-minutes."]}}